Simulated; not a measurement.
{"formula": "Rb2PuF7", "space_group": "C2/c", "property": "relaxed structure and formation energy", "method": {"name": "r²SCAN+U (U = 1 eV on Pu)", "program": "dft", "known_error": "On 18 oxides and halides of Np and Pu in our tests, each left out of the fit of its elements' energies, it missed measured formation enthalpies by 0.04 eV per atom on average, but, partly against estimated enthalpies, it put some halides 0.05 to 0.27 too low."}, "notes": ["The values with spin–orbit coupling rest on a further run, with no atom moved and the spins started along c. All the others leave it out.", "The hull is built from a list of measured and predicted phases of these elements, in the same method. Most of those were relaxed by a learned potential and then loosely by DFT, which in a few left the potential's cell as it was.", "The energies of the metals with a U, and of O₂, F₂ and Cl₂, each have a shift that is fitted to measured formation enthalpies.", "The density takes Pu's mass number as 244.", "A label such as F1 counts that element's sites, in the structure's order.", "The formation energy is relative to bcc Rb, Pu's fitted energy and F₂'s fitted energy.", "The moments on plutonium are the spins alone, without the orbital moment, which opposes the spin and is usually as large or larger. The real moments on plutonium, and their order, may be quite different, or they may vanish.", "Plutonium has no stable isotope, so this crystal is radioactive.", "The formation energy isn't corrected for spin–orbit coupling.", "In our tests on NpO₂ and PuO₂, the gap in r²SCAN+U was 0.9 to 1.4 eV too narrow (against the measured gaps in McCleskey et al., J. Appl. Phys. 113, 013515, 2013).", "With spin–orbit coupling a gap in r²SCAN+U is usually too narrow, so it needn't be nearer the real one than the gap without.", "r²SCAN+U can choose the wrong magnetic order, or give one to a crystal that really has none."], "caution": "Some of these results are doubtful; see the notes after them.", "values": {"formation_energy_eV_per_atom": -3.313, "energy_above_hull_meV_per_atom": 5, "band_gap_eV": 1.78, "gap_is_direct": false, "least_direct_gap_eV": 1.8, "density_g_per_cm3": 5.61, "volume_Å3_per_atom": 16.21, "magnetic_order": "ferromagnetic", "kind_of_order_is_decided_in_this_method": false, "net_moment_μB_per_formula_unit": 3.0, "band_gap_with_spin_orbit_eV": 1.54, "dimensions_of_bonding": 3, "is_polar": false, "nearest_neighbours_Å": {"Pu–F": 2.13, "Rb–F": 2.79}, "neighbours": {"Rb": "10 F at 2.79 to 3.30 Å [3 more F at 3.92 to 3.94 Å]", "Pu": "9 F (7 at 2.13 to 2.22 and 2 at 2.53 Å)", "F1": "1 Pu at 2.16 Å and 4 Rb (2 at 2.81 and 2 at 3.30 Å)", "F2": "2 Pu at 2.22 and 2.53 Å (119° apart) and 2 Rb at 2.79 and 3.10 Å", "F3": "1 Pu at 2.17 Å and 3 Rb (1 at 2.95, 1 at 2.97 and 1 at 3.00 Å)", "F4": "1 Pu at 2.13 Å and 3 Rb (1 at 2.82, 1 at 2.86 and 1 at 2.93 Å)"}, "lowest_mixture_of_other_formulas": [{"formula": "Rb3PuF8", "space_group": "I4/mmm", "share_of_atoms": 0.6, "formation_energy_eV_per_atom": -3.284, "structure_is_from": "OQMD"}, {"formula": "RbPuF6", "space_group": "R-3", "share_of_atoms": 0.4, "formation_energy_eV_per_atom": -3.368, "structure_is_from": "Alexandria"}], "energy_above_that_mixture_meV_per_atom": 5}, "structure": {"cell": {"a": 14.281, "b": 6.909, "c": 8.119, "beta": 125.98}, "sites": [["Rb", "8f", 0.1733, 0.0137, 0.2306], ["Pu", "4e", 0, 0.5354, 0.25], ["F", "4e", 0, 0.8478, 0.25], ["F", "8f", 0.0745, 0.3751, 0.067], ["F", "8f", 0.1092, 0.292, 0.4283], ["F", "8f", 0.1707, 0.3813, 0.8596]], "relaxed_in": "r²SCAN+U (U = 1 eV on Pu)", "before_relaxation": {"source": "a calculated one from the Alexandria database", "space_group": "C2/c", "cell": {"a": 14.608, "b": 7.294, "c": 9.604, "beta": 129.27}, "sites": [["Rb", "8f", 0.1849, 0.0656, 0.2767], ["Pu", "4e", 0, 0.6047, 0.25], ["F", "4e", 0, 0.898, 0.25], ["F", "8f", 0.0846, 0.3607, 0.0236], ["F", "8f", 0.1117, 0.3574, 0.3731], ["F", "8f", 0.1589, 0.3318, 0.7928]]}}, "notes_on_the_results": {"notes": ["DFT reaches this structure both by itself and after a learned potential has taken the relaxation's first steps. No distortion of lower symmetry was looked for, except any that an order of spins or orbitals brings, so the crystal may be unstable against one.", "The lowest orders that were compared lie within 1 meV per magnetic atom of each other, so in this method the crystal would order only below about 10 K, if at all, unless other pairs of spins couple more strongly.", "The crystal's relaxation moved far from the starting structure.", "Through its 9 F, Pu shares edges with 2 Pu. That count leaves out Rb.", "The magnetic order is undecided, since the lowest states are too close to rank with confidence.", "The gap depends on the order: in r²SCAN+U and on the same k-points, another state, with opposed spins and no net moment, has a gap that is 0.05 eV wider.", "Occupations of the f shells' natural orbitals, out of 1 for each spin, with U = 1 eV on Pu: Pu, majority 0.98 × 3, 0.23, 0.21, 0.19, 0.13 and minority 0.15, 0.13 × 2, 0.11, 0.08, 0.07, 0.05. These 5f orbitals are found without spin–orbit coupling, which would mix them, so the real states are combinations of them.", "The electrons with a U may settle in several states, and this is the lowest that a search found in this cell.", "The band gap is indirect, from Γ to the zone-boundary point k = (1, 0, 0). Both edges of the gap belong to the majority spin. The least direct gap within one spin lies at the zone-boundary point k = (1, 0, 0). Here k is in the reciprocal axes of the conventional cell."]}, "run_times": {"relaxation_and_ground_state": ["The learned potential PET-OMat, first guess at the structure, which DFT may not use (20 atoms): 13 s on 4 vCPUs (AMD EPYC).", "r²SCAN+U single point, 11 runs (20 atoms): from 21 s (36 k-points, light settings) to 1.7 min (30 k-points, spin-polarised) on 4 vCPUs, summing to 9.9 min.", "r²SCAN+U single point, 23 runs (spin-polarised): from 29 s (40 atoms, 16 k-points, light settings) to 5.2 min (40 atoms, 64 k-points) on 16 vCPUs, summing to 28 min.", "r²SCAN+U search for the lowest filling of the orbitals, 3 runs (20 atoms, spin-polarised, light settings): from 41 s (12 k-points) to 7.0 min (2×2×2 k-mesh) on 4 vCPUs (Intel Xeon), summing to 11 min.", "r²SCAN+U relaxation, 4 runs (20 atoms, spin-polarised): from 24 s (36 k-points, 2 steps) to 6.3 min (18 k-points, 15 steps) on 16 vCPUs, summing to 13 min.", "r²SCAN+U single point with band energies, 3 runs (20 atoms, spin-polarised): from 16 s (24 k-points, bands at 16 k-points) to 64 s (128 k-points, bands at 67 k-points) on 16 vCPUs, summing to 2.2 min.", "r²SCAN+U+SOC single point with band energies, 2 runs (20 atoms, 24 k-points): 2.1 min (bands at 16 k-points) and 4.1 min (with a search for the band edges over many further k-points) on 16 vCPUs.", "Together these used 15 vCPU-hours."]}}